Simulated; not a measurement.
{"formula": "CdZn4Se5", "space_group": "I-4m2", "property": "lattice thermal conductivity", "of": {"temperature_K": 300}, "method": {"name": "the phonons' Boltzmann equation with three-phonon, four-phonon and isotope scattering, and wave-like tunnelling between branches, on forces from r²SCAN", "program": "The DFT code, phono3py 4.13 and FourPhonon 1.3, with our own scripts for the force constants", "known_error": "In our test of r²SCAN near 300 K on 44 crystals that are bonded in three dimensions, it lay typically 13% above single crystals' measured values and 50% above polycrystals', and one in ten was off by a factor of 2."}, "notes": ["Cd and Zn are ordered here on sites with like surroundings, over which a real sample may mix them at random. The conductivity is the ordered model's. Scattering by disorder is left out, so the disordered alloy's may be several times lower, above all where it mixes unlike masses.", "The conductivity is a mean over directions, for the perfect lattice as it is at 0 K, whether or not that survives to this temperature.", "The force constants were fitted to the forces in 128 randomly displaced supercells, with Born charges found by perturbation theory with r²SCAN.", "The strongest bonds set the cubic forces' share, which says little of a loosely held atom.", "The carriers' medians are weighted by the heat that each mode carries, and that of the free path needn't be the product of the other two. These medians follow whichever modes still carry the heat, so more scattering can raise them.", "Branches are counted from the lowest at each wavevector.", "The phonons' mesh has 1,014 wavevectors, and a listed mode's share of the heat is that of all its equivalent wavevectors together. The modes nearest Γ also stand for the longer waves that the mesh misses, so their shares, and those of the lowest frequencies, depend on the mesh. The four-phonon rates are sampled at random, so the lifetime and share of a mode that is scattered mostly that way can be far off.", "Tunnelling between branches is in the conductivity, and is left out of the shares of the heat and of the medians.", "The grains' walls are taken to scatter every phonon. The values by axis within one grain have the bulk crystal's tunnelling.", "An element's sites are numbered in the order in which the structure lists them.", "Wavevectors q are in the reciprocal axes of the conventional cell.", "The remaining notes are on the crystal's structure and ground state.", "The gap in r²SCAN is typically 20 to 30% too narrow, by our tests."], "caution": "The crystal's structure or ground state is in some doubt; see the notes after the results.", "structure": {"cell": {"a": 4.057, "c": 28.986}, "sites": [["Cd", "2a", 0, 0, 0], ["Zn", "4e", 0, 0, 0.2019], ["Zn", "4e", 0, 0, 0.3944], ["Se", "2c", 0, 0.5, 0.25], ["Se", "4f", 0, 0.5, 0.0578], ["Se", "4f", 0, 0.5, 0.6537]], "relaxed_in": "r²SCAN", "starting_structure": "a calculated one from the Materials Project"}, "values": {"conductivity_W_per_m_K": 7.5, "conductivity_by_axis_W_per_m_K": {"a": 8.6, "b": 8.6, "c": 5.3}, "isotopically_pure_conductivity_W_per_m_K": 7.8, "conductivity_in_100_nm_grains_W_per_m_K": 3.9, "conductivity_by_axis_within_one_100_nm_grain_W_per_m_K": {"a": 4.8, "b": 4.8, "c": 2.1}, "frequency_below_which_heat_is_carried_in_100_nm_grains_cm-1": {"50%": 61, "90%": 117}, "percent_of_heat_by_the_lowest_three_branches_in_100_nm_grains": 35, "lattice_thermal_diffusivity_mm2_per_s": 4.5, "isochoric_heat_capacity_MJ_per_m3_K": 1.65, "heat_carriers": {"median_free_path_nm": 78, "median_speed_km_per_s": 2.0, "median_lifetime_ps": 41, "percent_of_heat_capacity_that_carries_half_the_heat": 1.0}, "frequency_below_which_heat_is_carried_cm-1": {"50%": 37, "90%": 95}, "percent_of_heat_by_frequency_cm-1": {"0 to 20": 21, "20 to 40": 32, "40 to 60": 15, "60 to 80": 14, "80 to 100": 9, "100 to 120": 4, "120 to 140": 1, "over 140": 4}, "percent_of_heat_by_branch": {"1": 21, "2": 19, "3": 18, "4": 6, "5": 4, "6": 3, "7 to 30": 29}, "modes_that_carry_the_most_heat": [{"branch": 2, "at": "q = (1/13, 0, 1/3)", "equivalent_wavevectors": 8, "frequency_cm-1": 15, "speed_km_per_s": 2.1, "lifetime_ps": 280, "percent_of_heat": 4.1}, {"branch": 3, "at": "q = (1/13, 0, 0)", "equivalent_wavevectors": 4, "frequency_cm-1": 28, "speed_km_per_s": 4.2, "lifetime_ps": 110, "percent_of_heat": 4.0}, {"branch": 3, "at": "q = (1/13, 0, 1/3)", "equivalent_wavevectors": 8, "frequency_cm-1": 34, "speed_km_per_s": 4.3, "lifetime_ps": 65, "percent_of_heat": 3.8}, {"branch": 3, "at": "q = (0, 0, 1/3)", "equivalent_wavevectors": 2, "frequency_cm-1": 15, "speed_km_per_s": 4.0, "lifetime_ps": 360, "percent_of_heat": 2.8}, {"branch": 1, "at": "q = (1/13, 0, 1/3)", "equivalent_wavevectors": 8, "frequency_cm-1": 14, "speed_km_per_s": 1.9, "lifetime_ps": 210, "percent_of_heat": 2.5}, {"branch": 1, "at": "q = (1/13, 1/13, 1/3)", "equivalent_wavevectors": 8, "frequency_cm-1": 19, "speed_km_per_s": 2.2, "lifetime_ps": 150, "percent_of_heat": 2.0}, {"branch": 1, "at": "q = (1/13, 0, 0)", "equivalent_wavevectors": 4, "frequency_cm-1": 10, "speed_km_per_s": 1.6, "lifetime_ps": 330, "percent_of_heat": 1.8}, {"branch": 2, "at": "q = (1/13, 0, 0)", "equivalent_wavevectors": 4, "frequency_cm-1": 17, "speed_km_per_s": 2.6, "lifetime_ps": 120, "percent_of_heat": 1.6}], "heat_capacity_weighted_anharmonic_linewidth_percent_of_frequency": 1.3, "cubic_forces_at_classical_thermal_displacements_percent_of_harmonic": 21, "four_phonon_percent_of_heat_carrying_phonons_scattering": 18, "tunnelling_percent_of_conductivity": 2}, "ground_state": {"method": "r²SCAN", "program": "dft", "energy_above_hull_meV_per_atom": 9, "magnetic_order": "none"}, "notes_on_the_results": {"notes": ["The conductivity would be 24% higher without four-phonon scattering, and 2% lower in the relaxation-time approximation.", "Our own correction for the longest sound waves, which phono3py's mesh samples poorly, gives 10% of the conductivity.", "Tunnelling isn't calculated again for the mean values without four-phonon scattering, with one isotope of each element and in grains, but is held at 0.14 W/(m K).", "By the fitted force constants, the lowest optical mode at Γ is 41 cm⁻¹, moving the atoms mostly perpendicular to c, with 42% of its kinetic energy on Cd, 38% on Se (26% on Se2) and 21% on Zn (12% on Zn2); and the lowest mode of the waves that double the cell, at the zone-boundary point q = (0, 0, 1), is 25 cm⁻¹, moving the atoms mostly perpendicular to c, with 49% of its kinetic energy on Se (23% on Se3 and 14% on Se1), 36% on Zn (21% on Zn1 and 15% on Zn2) and 14% on Cd. Under 40 cm⁻¹ the fit can be off by tens of cm⁻¹, and can hide a weak instability.", "A separate calculation of its harmonic spectrum, by frozen waves, found no imaginary mode at its own wavevectors.", "The remaining notes are on the crystal's structure and ground state.", "Learned potentials relaxed some other structures of this formula and put them higher, and DFT didn't calculate them, so one may still be lower."]}, "run_times": {"this_property": ["Drawing of randomly displaced supercells: 2 s on 4 vCPUs (AMD EPYC).", "r²SCAN single point, 76 runs: from 12 s (40 atoms, 2×2×2 k-mesh) to 42 s (50 atoms, 18 k-points) on 16 vCPUs (AMD EPYC), summing to 23 min.", "r²SCAN single point, 56 runs: from 18 s (30 atoms, 8 k-points) to 49 s (30 atoms, 12 k-points) on 4 vCPUs (AMD EPYC), summing to 31 min.", "r²SCAN DFPT permittivity and Born charges with their ground state (10 atoms, 81 k-points, 200-point k-mesh for the density and further k-points of its own for the field's response): 48 s on 16 vCPUs (AMD EPYC).", "phono3py and FourPhonon, phonon Boltzmann transport with three-phonon scattering and randomly sampled four-phonon processes, after a fit of force constants to given forces (10 atoms, 1,014 three-phonon q-points): 5.3 min on 16 vCPUs (AMD EPYC).", "Together these used 9.8 vCPU-hours."]}}